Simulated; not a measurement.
{"formula": "C6O10N10F2", "space_group": "P2_1/c", "property": "vacancy", "of": {"defect": "F vacancy", "charge": 0}, "method": {"name": "r²SCAN+rVV10 supercell, relaxed in a fixed cell", "program": "dft", "known_error": "In 25 pure metals the vacancy's energy was 0.3 eV from the measured one on average and up to 1.1 eV off, and five vacancies other than O's in compounds with a gap were 0.2 to 1.1 eV too low; no alloy or metallic compound was checked, and of magnetic compounds only two oxides, whose O vacancies were 0.3 and 0.9 eV too high."}, "notes": ["It is in a supercell of 112 atoms that repeats every 10.4 Å.", "In the compound the chemical potential of F is at most its element's, and wherever it is lower, the vacancy costs less by as much.", "Only the neutral defect was calculated, though in a crystal with a gap a charged one may cost less.", "The remaining notes are on the crystal's structure and ground state.", "In a crystal of molecules, the gap in r²SCAN+rVV10 was typically 35 to 45% narrower than by G₀W₀ in our tests."], "caution": "Some of these results are doubtful; see the notes after them.", "values": {"formation_energy_with_its_atom_put_in_its_element_eV": 3.75, "the_same_with_no_atom_moved_eV": 4.25, "element_as": "F₂ molecules", "change_of_net_moment_muB": 1.0}, "structure": {"cell": {"a": 7.106, "b": 7.616, "c": 14.173, "beta": 118.44}, "sites": [["C", "4e", 0.1989, 0.138, 0.0081], ["C", "4e", 0.2331, 0.2422, 0.6908], ["C", "4e", 0.2761, 0.2463, 0.5982], ["O", "4e", 0.0645, 0.7098, 0.7813], ["O", "4e", 0.0718, 0.5762, 0.9191], ["O", "4e", 0.3355, 0.5391, 0.269], ["O", "4e", 0.4335, 0.1915, 0.5064], ["O", "4e", 0.4395, 0.6761, 0.6585], ["N", "4e", 0.0072, 0.1691, 0.6599], ["N", "4e", 0.049, 0.0045, 0.973], ["N", "4e", 0.3003, 0.1746, 0.9537], ["N", "4e", 0.3932, 0.1119, 0.7766], ["N", "4e", 0.4189, 0.1431, 0.5955], ["F", "4e", 0.2566, 0.1048, 0.2386]], "relaxed_in": "r²SCAN+rVV10", "starting_structure": "a measured one from the Crystallography Open Database"}, "ground_state": {"method": "r²SCAN+rVV10", "program": "dft", "energy_above_hull_meV_per_atom": 909, "magnetic_order": "none"}, "notes_on_the_results": {"notes": ["Relaxing moves the nearest atom, C, by 0.50 Å outwards. The distances that shorten by 0.4 Å or more, to under 3.6 Å, are 1 N–O from 3.37 to 2.89 Å, 1 O–O from 3.67 to 3.07 Å and 1 N–O from 3.81 to 3.36 Å. One further O atom moves by 0.7 Å.", "The crystal's gap in r²SCAN+rVV10 is 2.54 eV, and the vacancy leaves 1.0 empty states in it, about 1.6 eV above the valence band. Its filled levels lie up to about 0.3 eV above the valence band, so any electrons that it frees lie there or lower.", "A learned potential (PET-OMat) finds the crystal itself ready to distort, which may be its own error, so DFT started from the undistorted crystal. Other minima weren't looked for, and one may be lower."]}, "run_times": {"this_property": ["The learned potential PET-OMat, relaxations of a supercell with a vacancy (111 atoms, 1 defect position): 3.6 min on 16 vCPUs (AMD EPYC).", "r²SCAN+rVV10 relaxation in a fixed cell, 3 runs (4 k-points): from 5.6 min (112 atoms, 8 steps) to 13 min (111 atoms, 9 steps) on 16 vCPUs (AMD EPYC), summing to 27 min.", "r²SCAN+rVV10 single point, 6 runs: from 9 s (56 atoms, 8 k-points) to 11 min (111 atoms, 18 k-points, spin-polarised) on 16 vCPUs, summing to 17 min.", "Together these used 13 vCPU-hours.", "Its runs, timed or not, include those on the perfect crystal, but not any shared ones behind its element's energy."]}}